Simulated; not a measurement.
{"formula": "C2H3KN4O4", "space_group": "P2_1/c", "property": "relaxed structure and formation energy", "method": {"name": "r²SCAN+rVV10", "program": "dft", "known_error": "On molecular and organic crystals with hydrogen in our tests, none with a Hubbard U, it put 14 formation energies 0.1 eV per atom below their measured enthalpies, and made volumes 5% too small, on average. Its competing phases and elements may have used any of our builds. Put on one zero, their energies agreed within 0.13 meV per atom in nine of ten, but about one magnetic run in fifty ended in another state."}, "notes": ["The hull is built from a list of measured and predicted phases of these elements, in the same method. Most of those were relaxed by a learned potential and then loosely by DFT, which in a few left the potential's cell as it was.", "The formation energy leaves out zero-point energy, which matters with so much hydrogen, and in our tests those of compounds rich in N–H bonds lay 0.06 to 0.19 eV per atom below their measured enthalpies.", "An organic compound can lie far above the hull and still keep, since its bonds change only over high barriers.", "The groups are judged by their atoms' distances, and leave out bonds to metals.", "A label such as C1 counts that element's sites, in the structure's order.", "The formation energy is relative to bcc K, graphite, O₂ molecules, N₂ molecules and H₂ molecules.", "Our list of phases has no other structure of this formula, so none was compared.", "The gap in r²SCAN+rVV10 is typically 20 to 30% too narrow, by our tests."], "caution": "Some of these results are doubtful; see the notes after them.", "structure": {"cell": {"a": 6.953, "b": 12.956, "c": 6.817, "beta": 104.86}, "sites": [["K", "4e", 0.2042, 0.1414, 0.4315], ["C", "4e", 0.1899, 0.6566, 0.4979], ["C", "4e", 0.3634, 0.6229, 0.4231], ["O", "4e", 0.1495, 0.5321, 0.1844], ["O", "4e", 0.2952, 0.1261, 0.0225], ["O", "4e", 0.4378, 0.2068, 0.8172], ["O", "4e", 0.461, 0.526, 0.1815], ["N", "4e", 0.0988, 0.7428, 0.4478], ["N", "4e", 0.1377, 0.5882, 0.6251], ["N", "4e", 0.3281, 0.5586, 0.257], ["N", "4e", 0.4494, 0.1515, 0.9721], ["H", "4e", 0.0001, 0.5932, 0.649], ["H", "4e", 0.1674, 0.7163, 0.8577], ["H", "4e", 0.2039, 0.5184, 0.6375]], "relaxed_in": "r²SCAN+rVV10", "before_relaxation": {"source": "a measured one from the Crystallography Open Database", "space_group": "P2_1/c", "cell": {"a": 7.037, "b": 13.427, "c": 6.871, "beta": 104.69}, "sites": [["K", "4e", 0.2063, 0.1423, 0.4402], ["C", "4e", 0.1897, 0.6564, 0.4929], ["C", "4e", 0.361, 0.623, 0.4174], ["O", "4e", 0.1498, 0.5346, 0.1823], ["O", "4e", 0.303, 0.1249, 0.0339], ["O", "4e", 0.44, 0.2055, 0.8299], ["O", "4e", 0.457, 0.5272, 0.1808], ["N", "4e", 0.0995, 0.7384, 0.4439], ["N", "4e", 0.1371, 0.5911, 0.6195], ["N", "4e", 0.3258, 0.5599, 0.254], ["N", "4e", 0.454, 0.1506, 0.9821], ["H", "4e", 0.026, 0.5973, 0.639], ["H", "4e", 0.154, 0.7309, 0.864], ["H", "4e", 0.194, 0.5388, 0.637]]}}, "values": {"formation_energy_eV_per_atom": -0.395, "energy_above_hull_meV_per_atom": 574, "cohesive_energy_eV_per_atom": 4.25, "band_gap_eV": 2.38, "gap_is_direct": false, "least_direct_gap_eV": 2.4, "density_g_per_cm3": 2.08, "volume_Å3_per_atom": 10.6, "magnetic_order": "none", "covalent_groups_of_non_metals_per_formula_unit": {"C2H3N4O4": 1}, "dimensions_of_bonding": 3, "is_polar": false, "nearest_neighbours_Å": {"N–H": 1.01, "O–N": 1.24, "C–N": 1.29, "K–O": 2.77}, "neighbours": {"K": "8 O at 2.77 to 3.11 Å and 7 N at 2.87 to 3.75 Å [3 more N at 3.93 to 3.99 Å]", "C1 and C2": "2 N at 1.29 to 1.38 Å and 1 C at 1.49 Å", "O1, O2, O3 and O4": "1 N at 1.24 to 1.26 Å and 2 K at 2.77 to 3.11 Å", "N1": "1 H at 1.02 Å, 1 C at 1.29 Å and 2 K at 2.87 and 3.17 Å", "N2": "2 H at 1.01 Å (118° apart), 1 C at 1.35 Å and 1 K at 3.59 Å", "N3 and N4": "2 O at 1.24 to 1.26 Å and 1 C at 1.37 to 1.38 Å", "H1 and H3": "1 N at 1.01 Å, facing 1 O at 2.13 to 2.19 Å (N–H···O 138 to 155°)", "H2": "1 N at 1.02 Å, facing 1 N at 2.27 Å (N–H···N 146°)"}, "shortest_distances_of_other_pairs_Å": {"K–C": 3.46}, "lowest_mixture_of_other_formulas": [{"formula": "KHCO3", "space_group": "P-1", "share_of_atoms": 0.429, "formation_energy_eV_per_atom": -1.664, "structure_is_from": "the Materials Project"}, {"formula": "N2", "space_group": "P4_2/mnm", "share_of_atoms": 0.25, "formation_energy_eV_per_atom": -0.047, "structure_is_from": "the Materials Project"}, {"formula": "NH4HCO3", "space_group": "Pccn", "share_of_atoms": 0.179, "formation_energy_eV_per_atom": -0.965, "structure_is_from": "the Materials Project"}, {"formula": "NH4CH2O2N", "space_group": "Ibam", "share_of_atoms": 0.098, "formation_energy_eV_per_atom": -0.731, "structure_is_from": "the Materials Project"}, {"formula": "C", "share_of_atoms": 0.045}], "energy_above_that_mixture_meV_per_atom": 574}, "measured": ["Measured at an unlisted temperature: a = 7.037 Å, b = 13.427 Å, c = 6.871 Å and β = 104.69° (Inorganic Chemistry, 2011; COD 4324178). The relaxed volume is 5.5% smaller. In the measured cell, the relaxed fractional coordinates put every atom but H within 0.09 Å of its measured place, and every H within 0.29 Å. A measured place of H is often rough, above all where it was found with X-rays, which hardly see H and put it too near the atom that it is bonded to.", "Measured: volume 11.22 Å³/atom (296 K, diffraction)."], "notes_on_the_results": {"notes": ["DFT reaches this structure both by itself and after a learned potential has taken the relaxation's first steps. No distortion of lower symmetry was looked for, except any that an order of spins or orbitals brings, so the crystal may be unstable against one.", "Its volume ends 5% smaller than in the measured structure from which it began.", "The relaxed crystal is itself among the listed phases, and the Materials Project or the COD lists a sample in its space group.", "No moments survive from a start with parallel spins.", "The band gap is indirect, from a point near k = (0.11, 0.03, −0.2) to Γ. At their nearest, the two edges' k-points lie 0.19 Å⁻¹ apart. The least direct gap lies at a point near k = (0.11, 0, −0.16). Here k is in the reciprocal axes of the conventional cell."]}, "run_times": {"relaxation_and_ground_state": ["The learned potential PET-MAD, first guess at the structure, which DFT may not use (56 atoms): 21 s on 4 vCPUs (AMD EPYC).", "r²SCAN+rVV10 single point, 3 runs (56 atoms): from 16 s (20 k-points, spin-polarised) to 18 s (72 k-points) on 16 vCPUs (AMD EPYC), summing to 50 s.", "r²SCAN+rVV10 relaxation, 2 runs (56 atoms, 10 steps): 21 s (12 k-points) and 34 s (20 k-points) on 16 vCPUs (AMD EPYC).", "r²SCAN+rVV10 single point with band energies, 3 runs (56 atoms, 18 k-points): from 15 s (bands at 23 k-points) to 30 s (bands at 75 k-points) on 16 vCPUs (AMD EPYC), summing to 61 s.", "Together these used 46 vCPU-minutes."]}}